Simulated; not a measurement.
{"formula": "AlN", "space_group": "P4_2/mnm", "property": "point defect", "of": {"defect": "Si on Al's site"}, "method": {"name": "HSE06 supercell at one k-point, with the atoms held where r²SCAN left them after a search in PBEsol, and corrected for its size", "program": "VASP 6.6.1, with our DFT code for the band gap and the permittivities, and pydefect 0.10.1 for the correction"}, "notes": ["Charges from +1 to −1 were calculated, in a supercell of 64 atoms whose images lie 9.7 Å apart. There, at one mean-value k-point, away from Γ, VASP relaxed twelve defect structures with PBEsol, and then, with r²SCAN, the best at each charge that the defect held. A relaxation stops, often at its first step in the second functional, once it is predicted to gain under 4 meV more in the first or 8 meV in the second, and that gain is counted. One that runs out of steps may have up to 50 meV left. The size correction (after Kumagai and Oba) uses a static permittivity of 6.9 to 8.3 by axis.", "Only the nearest neighbours are listed, so longer bonds may be left out.", "The remaining notes are on the crystal's structure and ground state.", "The gap in r²SCAN is typically 20 to 30% too narrow, by our tests."], "caution": "Some of these results are doubtful; see the notes after them.", "values": {"host_band_gap_eV": 5.2, "stable_charges": [1, -1], "further_charges_may_be_stable": true, "transition_levels": [{"charges": "+1/-1", "above_valence_band_eV": 5.1, "below_conduction_band_eV": 0.11}]}, "structure": {"cell": {"a": 5.286, "c": 3.1}, "sites": [["Al", "4f", 0.1768, 0.1768, 0], ["N", "4g", 0.1848, 0.8152, 0]], "relaxed_in": "r²SCAN", "starting_structure": "a calculated one from the Open Quantum Materials Database"}, "ground_state": {"method": "r²SCAN", "program": "our DFT code", "energy_above_hull_meV_per_atom": 33, "magnetic_order": "none"}, "notes_on_the_results": {"notes": ["VASP then ran HSE06 on three of the defect's structures and on the perfect cell, with the atoms held. Those are the states that were stable in r²SCAN or might become so, and the hybrid hasn't tested any other charge. The valence-band top is the perfect cell's highest level, moved by r²SCAN's step from its k-point to the true top, and the gap of 5.2 eV is HSE06's by our DFT code.", "As the Fermi level rises through the gap, the defect's charge goes from +1 to −1. (+1/−1) lies 5.10 eV above the valence-band top and 0.11 eV below the conduction-band bottom. It takes more than one electron at once, but there the charge 0 lies 0.03 eV higher by a hydrogen-like estimate, so near that a negative U isn't shown.", "Counting from the valence-band top, the study from r²SCAN's energies, in the same gap, has (+1/0) shallow, about 0.079 eV from the conduction-band bottom by a hydrogen-like model.", "At a charge of +1, it has 4 N at 1.76 to 1.79 Å, where Al had 4 N at 1.86 to 1.91 Å. At a charge of −1, it has 3 N at 1.81 to 1.92 Å, where Al had 4 N at 1.86 to 1.91 Å (of which 1 N is now 2.97 Å away), and one N atom has moved 1.1 Å away from the defect's site.", "In HSE06 some of the charge is in a band at a charge of 0, so that state is left out.", "A charge of 0 came out stable in r²SCAN, and here its energy is only an estimate, so the level that skips it may be false.", "The level (+1/−1) lies so near the conduction-band bottom that the charge −1 may not be stable. HSE06 often makes so wide a gap too narrow, by a few tenths of an eV or, in the widest, by over 2 eV, so levels may lie further from one edge or both than is given, and one just inside the true gap may be missed.", "The remaining notes are on the crystal's structure and ground state.", "The crystal lies 33 meV per atom above another structure of this formula, a measured one (COD 9008860) in space group P6_3mc."], "on_the_method": {"known_error": "Twenty donors' levels were 0.13 eV from measured ones on average, but the eight deeper than 0.1 eV were 0.3 off and the worst 1.2."}}, "run_times": {"this_property": ["Our DFT code, r²SCAN single point (8 atoms, 90 k-points): 4 s on 4 vCPUs (AMD EPYC).", "Our DFT code, HSE06 single point with band energies (8 atoms, 54 k-points, bands at 1 k-point): 7 s on 16 vCPUs (AMD EPYC).", "Our DFT code, r²SCAN single point with band energies (8 atoms, 250 k-points, bands at 4 k-points): 5 s on 4 vCPUs (AMD EPYC).", "Our DFT code, r²SCAN DFPT Γ-point phonons, permittivity and Born charges with their ground state (8 atoms, 90 k-points, further k-points of its own for the field's response): 16 s on 4 vCPUs (AMD EPYC).", "pydefect, finite-size charge corrections, 13 runs: 2 to 3 s each on 4 vCPUs (AMD EPYC), summing to 30 s.", "Its runs, timed or not, include those on the perfect crystal, and the semilocal search for the defect's structures."]}}